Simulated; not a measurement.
{"formula": "HfZr3", "space_group": "P6_3/mmc", "property": "relaxed structure and formation energy", "method": {"name": "r²SCAN", "program": "dft", "known_error": "On alloys and other crystals with few anions or none in our tests, it missed measured formation enthalpies by 0.05 eV per atom and volumes by 1.5% on average. Its competing phases and elements may have used one too. Put on one zero, their energies agreed within 0.13 meV per atom in nine of ten, but about one magnetic run in fifty ended in another state."}, "notes": ["A learned potential took the relaxation's first steps, and DFT finished it. No distortion of lower symmetry was looked for, except any that an order of spins or orbitals brings, so the crystal may be unstable against one.", "The values with spin–orbit coupling rest on a further run, with no atom moved. All the others leave it out.", "The hull is built from a list of measured and predicted phases of these elements, in the same method. Most of those were relaxed by a learned potential and then loosely by DFT, which in a few left the potential's cell as it was.", "In our tests the cohesive energies of 22 transition metals missed by 0.4 eV per atom on average, and a compound carries its elements' errors in proportion.", "The states at the Fermi level are averaged over about 0.1 eV.", "The formation energy is relative to hcp Hf and ω-Zr (lower in r²SCAN than its usual form).", "Our list of phases has no other structure of this formula, so none was compared.", "The relaxed crystal is itself among the listed phases, one from the Materials Project."], "structure": {"cell": {"a": 6.471, "c": 5.125}, "sites": [["Hf", "2c", "1/3", "2/3", 0.25], ["Zr", "6h", 0.8327, 0.6654, 0.25]], "relaxed_in": "r²SCAN", "before_relaxation": {"source": "a calculated one from the Materials Project", "space_group": "P6_3/mmc", "cell": {"a": 6.459, "c": 5.131}, "sites": [["Hf", "2c", "1/3", "2/3", 0.25], ["Zr", "6h", 0.8327, 0.6654, 0.25]]}}, "values": {"formation_energy_eV_per_atom": 0.011, "energy_above_hull_meV_per_atom": 34, "cohesive_energy_eV_per_atom": 5.85, "band_gap_eV": 0.0, "states_at_fermi_level_per_eV_per_atom": 0.7, "unenhanced_sommerfeld_coefficient_mJ_per_K2_per_mol_of_atoms": 1.65, "density_g_per_cm3": 8.08, "volume_Å3_per_atom": 23.23, "magnetic_order": "none", "formation_energy_with_spin_orbit_eV_per_atom": 0.009, "band_gap_with_spin_orbit_eV": 0.0, "states_at_fermi_level_with_spin_orbit_per_eV_per_atom": 0.71, "dimensions_of_bonding": 3, "is_polar": false, "nearest_neighbours_Å": {"Hf–Zr": 3.17}, "neighbours": {"Hf": "12 Zr (6 at 3.17 and 6 at 3.24 Å) [anticuboctahedron]", "Zr": "4 Hf (2 at 3.17 and 2 at 3.24 Å) and 8 Zr (4 at 3.18, 2 at 3.22 and 2 at 3.25 Å) [anticuboctahedron]"}, "lowest_mixture_of_other_formulas": [{"formula": "HfZr2", "space_group": "P6/mmm", "share_of_atoms": 0.75, "formation_energy_eV_per_atom": -0.03, "structure_is_from": "OQMD"}, {"formula": "Zr", "share_of_atoms": 0.25}], "energy_above_that_mixture_meV_per_atom": 34}, "notes_on_the_results": {"notes": ["No lower state came from starting with parallel or opposed spins."]}, "run_times": {"relaxation_and_ground_state": ["The learned potential PET-MAD, first guess at the structure, which DFT may not use (8 atoms): 9 s on 4 vCPUs (Intel Xeon).", "r²SCAN single point, 10 runs (8 atoms): from 7 s to 92 s (both of those: 252 k-points, spin-polarised, light settings) on 4 vCPUs, summing to 3.7 min.", "r²SCAN relaxation (8 atoms, 252 k-points, 4 steps): 10 s on 4 vCPUs (Intel Xeon 6975P-C).", "r²SCAN single point with band energies (8 atoms, 288 k-points, bands at 116 k-points): 3 s on one H100 GPU.", "r²SCAN single point with density of states (8 atoms, 150 k-points, 1,200-point k-mesh for the density of states): 8 s on 4 vCPUs (Intel Xeon 6975P-C).", "r²SCAN+SOC single point with density of states (8 atoms, 150 k-points, 1,200-point k-mesh for the density of states): 3 s on one H100 GPU.", "Together these used 17 vCPU-minutes and 6 s of an H100."]}}